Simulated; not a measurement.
{"formula": "Y5Co2Rh", "space_group": "I4/mcm", "property": "Bader charges", "method": {"name": "r²SCAN, with Bader's analysis of the density", "program": "our DFT code", "known_error": "In our tests on over 100 crystals, our DFT code's and VASP's mean charges of an element differed by 0.01 e in the median, and by about 0.3 e at most, in perchlorates, where our DFT code's match a calculation with all the electrons."}, "notes": ["Sites are numbered by element in the order of the structure's list, and are given only where an element's atoms differ by 0.05 e or more.", "A Bader charge is not an oxidation state: in a salt it's usually smaller, and in an alloy it also counts how the atoms share the space.", "Our own script averages the atoms' charges, and gives any maximum of the density on a bond between two like atoms of a non-metal or metalloid to those atoms.", "Electrons between the atoms, as in an electride, count as an atom's unless the density has a maximum there.", "The remaining notes are on the crystal's structure and ground state.", "r²SCAN puts the magnetic metals Cr, Fe and Co too low in energy beside many of their compounds, so one that has been made can seem unstable, most of all where that element is among its competing phases.", "r²SCAN can give a metal moments that are too large, or that the real one lacks, and can choose the wrong order."], "caution": "The crystal's structure or ground state is in some doubt; see the notes after the results.", "values": {"mean_charges_e": {"Y": 1.33, "Co": -1.88, "Rh": -2.88}, "charges_of_unlike_sites_e": {"Y1": 1.24, "Y2": 1.35}, "mean_basin_volumes_Å3": {"Y": 18.7, "Co": 25.7, "Rh": 39.4}}, "structure": {"cell": {"a": 7.096, "c": 14.629}, "sites": [["Y", "4c", 0, 0, 0], ["Y", "16l", 0.1771, 0.6771, 0.1438], ["Co", "8h", 0.3916, 0.8916, 0], ["Rh", "4a", 0, 0, 0.25]], "relaxed_in": "r²SCAN", "starting_structure": "a calculated one from the Alexandria database"}, "ground_state": {"method": "r²SCAN", "program": "our DFT code", "energy_above_hull_meV_per_atom": 51, "magnetic_order": "antiferromagnetic"}, "notes_on_the_results": {"notes": ["The remaining notes are on the crystal's structure and ground state.", "In its magnetic order, a distortion strains the crystal by up to 0.7%, which is averaged out in the structure that is given."]}, "run_times": {"this_property": ["Our DFT code, r²SCAN single point with Bader charges (32 atoms, 128 k-points, spin-polarised): 4.7 min on 16 vCPUs (AMD EPYC)."]}}